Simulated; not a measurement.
{"formula": "WMo3Se2S6", "space_group": "P-6m2", "property": "second-order optical susceptibility", "method": {"name": "r²SCAN perturbation theory to third order, for the electrons at low frequency with the ions held, on the structure from r²SCAN+rVV10", "program": "The DFT code, with our own scripts for the figures over directions", "known_error": "In our tests on CdTe, ZnGeP₂, GaAs and ZnO, whose gaps in r²SCAN are under 1.5 eV, the largest entries were 1.2, 1.2, 1.35 and 3.2 times those measured with infrared light (ZnO's by Zu et al., arXiv:2304.14532), and a smaller entry was far rougher."}, "notes": ["The response has local fields but no excitons, and keeps r²SCAN's own gap, which is about 1.1 eV on its k-mesh, though a mesh can miss the band edges.", "d is half of χ⁽²⁾, in Voigt's notation with x along a and z along c. Symmetry, and Kleinman's at low frequency, gives the entries that aren't listed, and all change sign in the inverted crystal.", "A powder's d is Kurtz and Perry's root mean square over orientations, which ignores phase matching. The largest d is a size, without its sign.", "A direction in square brackets is a lattice vector's.", "The values leave out spin–orbit coupling."], "caution": "The crystal's structure or ground state is in some doubt; see the notes after the results.", "values": {"powder_d_pm_per_V": 1.3, "largest_d_with_pump_and_harmonic_polarised_alike_pm_per_V": 1.88, "light_polarised_for_that_d": "along [1 −1 0]", "d_pm_per_V": {"d22": -1.88}, "refractive_indices_for_light_polarised": {"across c": 3.845, "along c": 2.442}, "miller_ratio_pm_per_V": 0.001}, "structure": {"cell": {"a": 3.203, "c": 25.239}, "sites": [["W", "1a", 0, 0, 0], ["Mo", "1b", 0, 0, 0.5], ["Mo", "2h", "1/3", "2/3", 0.2459], ["Se", "2h", "1/3", "2/3", 0.4329], ["S", "2g", 0, 0, 0.1846], ["S", "2g", 0, 0, 0.3072], ["S", "2h", "1/3", "2/3", 0.0615]], "relaxed_in": "r²SCAN+rVV10", "starting_structure": "a calculated one from the Alexandria database"}, "ground_state": {"method": "r²SCAN+rVV10", "program": "dft", "energy_above_hull_meV_per_atom": 10, "magnetic_order": "none"}, "notes_on_the_results": {"notes": ["Miller's ratio is the powder's d over the cube of the mean linear susceptibility. The run bounds its own numerical error at 0.01 pm/V in an entry of d.", "The remaining notes are on the crystal's structure and ground state.", "The crystal's relaxation began in space group P3m1 with 12 atoms in the primitive cell, and ended within 0.03 Å of the higher symmetry of space group P-6m2.", "At its size, the gap in r²SCAN+rVV10 is typically 20 to 40% too narrow, by our tests, and can be under half the real one."]}, "run_times": {"this_property": ["r²SCAN DFPT Raman tensors and χ⁽²⁾ with their ground state (12 atoms, 49 k-points, 338-point k-mesh for the density and further k-points of its own for the field's response): 3.4 min on 16 vCPUs (AMD EPYC)."]}}